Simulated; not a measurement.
{"formula": "CaCeO2Te", "space_group": "I4mm", "property": "Bader charges", "method": {"name": "r²SCAN, with Bader's analysis of the density", "program": "our DFT code", "known_error": "In our tests on over 100 crystals, our DFT code's and VASP's mean charges of an element differed by 0.01 e in the median, and by about 0.3 e at most, in perchlorates, where our DFT code's match a calculation with all the electrons."}, "notes": ["A Bader charge is not an oxidation state: in a salt it's usually smaller, and in an alloy it also counts how the atoms share the space.", "Our own script averages the atoms' charges, and gives any maximum of the density on a bond between two like atoms of a non-metal or metalloid to those atoms.", "The values leave out spin–orbit coupling.", "The remaining notes are on the crystal's structure and ground state.", "With spin–orbit coupling a gap in r²SCAN is usually too narrow, so it needn't be nearer the real one than the gap without."], "structure": {"cell": {"a": 3.974, "c": 12.633}, "sites": [["Ca", "2a", 0, 0, 0], ["Ce", "2a", 0, 0, 0.3263], ["O", "4b", 0, 0.5, 0.4049], ["Te", "2a", 0, 0, 0.6653]], "relaxed_in": "r²SCAN", "starting_structure": "a calculated one from the Alexandria database"}, "values": {"mean_charges_e": {"Ca": 1.55, "Ce": 2.16, "O": -1.28, "Te": -1.15}, "mean_basin_volumes_Å3": {"Ca": 12.9, "Ce": 17.8, "O": 13.4, "Te": 42.3}}, "ground_state": {"method": "r²SCAN", "program": "our DFT code", "energy_above_hull_meV_per_atom": 24, "magnetic_order": "none"}, "notes_on_the_results": {"notes": ["The remaining notes are on the crystal's structure and ground state.", "At its size, the gap in r²SCAN is typically 20 to 40% too narrow, by our tests, and can be under half the real one."]}, "run_times": {"this_property": ["Our DFT code, r²SCAN single point with Bader charges (5 atoms, 400 k-points): 34 s on 4 vCPUs (Intel Xeon)."]}}